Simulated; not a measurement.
{"formula": "Sc5RuIn4", "space_group": "P4/mmm", "property": "optical response and colour of a metal", "method": {"name": "r²SCAN", "program": "dft", "known_error": "In our tests on 21 metals, its reflectance near 633 nm missed the measured one by 4 percentage points in the median, but by 19 to 28 in copper, TiN and AuAl₂, and in an earlier test by 38 in VN."}, "notes": ["The spectrum is that of independent particles, without local fields or spin–orbit coupling. The free electrons' damping isn't calculated, but taken as 0.1 eV. The transitions between bands are smeared by 0.1 eV, and their lifetimes, which would smooth peaks and dips, are left out.", "A reflectance is a flat surface's at normal incidence, and the colour is that of its mirror reflection in daylight. They and ε are means over polarisations. The film is free-standing and has that mean ε, and the sunlight is AM1.5G. The sphere is far smaller than the wavelength, and a value for a range is a mean over photon energy.", "These are the figures of the magnetic order that is given, and can change much with that order. The plasma energy and colour can be far off if the moments are false.", "The lowest plasmon is taken as the first energy at which ε₁ rises through zero with an ε₂ under 2, or under 5 if that zero is sharp. The strongest peak of energy loss can lie far higher. Over 8 eV ε₁ often grazes zero, so the plasmon can be many eV wide, and another zero could have counted. Its energy hasn't been tested against measurement.", "The remaining notes are on the crystal's structure and ground state.", "r²SCAN can give a metal moments that are too large, or that the real one lacks, and can choose the wrong order."], "caution": "The crystal's structure or ground state is in some doubt; see the notes after the results.", "structure": {"cell": {"a": 3.25, "c": 20.067}, "sites": [["Sc", "1a", 0, 0, 0], ["Sc", "2g", 0, 0, 0.212], ["Sc", "2g", 0, 0, 0.4242], ["Ru", "1d", 0.5, 0.5, 0.5], ["In", "2h", 0.5, 0.5, 0.1059], ["In", "2h", 0.5, 0.5, 0.3159]], "relaxed_in": "r²SCAN", "starting_structure": "a calculated one from the Alexandria database"}, "values": {"unscreened_plasma_energy_of_free_electrons_eV": 3.57, "least_unscreened_plasma_energy_over_polarisations_eV": 3.11, "polarisation_of_plasmon_and_onset": "across c", "lowest_plasmon_eV": 12.8, "interband_onset_eV": null, "reflectance_percent": {"450 nm": 50, "550 nm": 51, "633 nm": 50, "650 nm": 50}, "permittivity_at_633_nm": {"ε1": 3.9, "ε2": 19}, "interband_ε2": {"0.5 eV": 39, "0.75 eV": 29, "1 eV": 29, "1.25 eV": 25, "1.5 eV": 20, "2 eV": 18, "3 eV": 14, "5 eV": 11}, "colour_CIELAB": {"L*": 76, "a*": -1, "b*": 0, "C*": 1}, "sunlight_absorbed_by_an_opaque_piece_percent": 46, "daylight_through_a_10_nm_film_percent": 23, "width_of_hyperbolic_range_eV": 0.0, "absorption_of_a_small_sphere_in_water_um2_per_um3": {"400 to 700 nm": 15, "700 to 1350 nm": 5.9}, "mean_interband_ε2_from_800_to_2500_nm": 27}, "ground_state": {"method": "r²SCAN", "program": "dft", "energy_above_hull_meV_per_atom": 8, "magnetic_order": "ferrimagnetic", "kind_of_order_is_decided_in_this_method": false}, "notes_on_the_results": {"notes": ["The free electrons' plasma energy is 3.57 eV (3.8 across c and 3.1 along c). The plasmon is given for light polarised across c, where the crystal conducts best. That polarisation's ε₁ first rises through zero at 0.76 eV, but with an ε₂ of 26 that is too damped to count as a plasmon. The lowest zero that is sharp, or has little loss, is the plasmon at 12.80 eV.", "Up to 8 eV, the mean ε₂ of the transitions between bands has a local peak of 15 at 4.4 eV. For light polarised across c, the ε₂ of the transitions between bands is already over 1 at 0.3 eV, the lowest energy that is looked at, so no onset is given. A clear window, in which it stays under 1 just above the plasmon, is looked for only where the plasmon lies under 5 eV.", "At 633 nm, depending on the polarisation, it reflects 50% across c and 48% along c, a contrast of 2 points.", "The absorption of a small sphere of it in water has no strong, clear peak between 0.5 and 5 eV, but rises to 48 μm² per μm³ by 5 eV. The sphere's plasmon needs ε₁ near −3.5 and a small ε₂.", "From 2.52 eV to 3.67 eV, ε₁ is negative for one polarisation and positive for another, and that is the widest of several such stretches. But to count as hyperbolic it has to be larger in size than ε₂ in both, and no such range is 0.05 eV wide. Within that stretch it comes nearest at 3.36 eV, where ε is −2.1 + 13i across c and 2.9 + 11i along c.", "The remaining notes are on the crystal's structure and ground state.", "The magnetic order is undecided, since the lowest states are too close to rank with confidence."]}, "run_times": {"this_property": ["r²SCAN single point with independent-particle optics (10 atoms, 484 k-points, 242-point k-mesh for the optics, 154 bands, k·p interpolation between the k-points, spin-polarised): 84 s on 16 vCPUs (AMD EPYC)."]}}